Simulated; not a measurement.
{"formula": "GdAuAl4Ge2", "space_group": "R-3m", "property": "Mössbauer parameters", "of": {"nucleus": "155Gd"}, "method": {"name": "r²SCAN", "program": "dft", "known_error": "In our tests its isomer shifts missed 17 measured ones by 0.02 mm/s on average, of a range of 0.7."}, "notes": ["The parameters are for atoms at rest. Velocities are for the γ ray of 86.5 keV. The coupling is eQVzz, for the ground level's tabulated quadrupole moment Q of +1270 mb (Stone, IAEA, INDC(NDS)-0833, 2021).", "The isomer shift is against a source in SmPd₃, from the density at the nucleus by a straight line that is fitted to the measured shifts of 17 sites. Thirteen of those sites are in closely related silicides, and none is in an oxide. In our tests on three metals, Vzz was 0.4 to 1.6 times the measured one.", "Spin–orbit coupling is left out, which can move the gradients at and beside Gd and Au. In our tests it moved some heavy elements' by next to nothing, and Bi's in Bi₂Se₃ by over half.", "The gradients are those of the magnetic state, whose order, uneven filling of the orbitals or slight distortion can give a site a gradient or an asymmetry that the structure's symmetry forbids.", "The remaining notes are on the crystal's structure and ground state.", "r²SCAN can choose the wrong magnetic order in a metal."], "caution": "The crystal's structure or ground state is in some doubt; see the notes after the results.", "structure": {"cell": {"a": 4.212, "c": 31.13}, "sites": [["Gd", "3a", 0, 0, 0], ["Au", "3b", 0, 0, 0.5], ["Al", "6c", 0, 0, 0.1923], ["Al", "6c", 0, 0, 0.4172], ["Ge", "6c", 0, 0, 0.2769]], "relaxed_in": "r²SCAN", "starting_structure": "a calculated one from the Open Quantum Materials Database"}, "values": {"sites": {"Gd": {"isomer_shift_mm_per_s": 0.58, "quadrupole_coupling_mm_per_s": 0.6, "Vzz_1e21_V_per_m2": 1.35, "asymmetry": 0, "Vzz_axis": "along c"}}}, "ground_state": {"method": "r²SCAN", "program": "dft", "energy_above_hull_meV_per_atom": 0, "magnetic_order": "ferromagnetic", "kind_of_order_is_decided_in_this_method": false}, "notes_on_the_results": {"notes": ["No hyperfine field is given, since in our tests at Eu and Gd its contact part was 3 to 8 times the whole measured field.", "The remaining notes are on the crystal's structure and ground state.", "The magnetic order is undecided, since the lowest states are too close to rank with confidence."]}, "run_times": {"this_property": ["r²SCAN single point with electric field gradients, 2 runs (8 atoms, spin-polarised): 35 s (1,250 k-points) and 64 s (2,646 k-points) on 16 vCPUs (AMD EPYC)."]}}